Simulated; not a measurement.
{"case": "C in place of Ge or Si at the interface of PtSi(110) on Si₀.₅Ge₀.₅(111)", "method": "The results below are calculated by density functional theory, and not measured. Each follows the name of its functional. The learned potential PET-MAD relaxed 375 starting structures. From its lowest, r²SCAN in our DFT code (PAW, 500 eV, Gaussian smearing of 0.1 eV) relaxed 17 to 0.02 eV/Å on a shifted 3×2 k-mesh, and gave the listed sites' values on 6×4. The slab has a dipole correction. Its two ends are held, at the distance that PET-MAD's relaxation or else the clean cell gave, unless r²SCAN's stress across it was over 0.3 GPa and so reset that. HSE06, also in our DFT code, ran on the whole cell at r²SCAN's structures. Its value is its difference from r²SCAN on 3×2, added to r²SCAN's. Taking that on 2×1 instead moves the energies and shifts that are given by up to 0.03 eV. For 4 of HSE06's sites our DFT code warned that a state with a gap or unpaired electrons might lie lower, which wasn't pursued. Band edges are the bulk crystal's in the same functional, placed in the cell by the potential at its atoms. For the lower density, only each region's lowest site, and any undistorted rival of a distorted one, were relaxed again by r²SCAN in a wider cell, with spin where they had it and values on 3×3. The meshes leave a change of under about 0.03 eV between the densities unresolved. A site has spin only where a moment is given. Nothing has spin–orbit coupling.", "check_against_measurements": "This method failed its check against measurements: r²SCAN missed 14 segregation and partition energies at silicides and germanides by 0.46 eV (root mean square), against 0.28 eV for guessing zero, though nearly all of those rest on one study each and about half weren't at equilibrium. Its shifts at the lowest site missed 22 measured changes in the effective barrier, mostly at unknown densities of dopant, by 0.26 eV, against 0.29 eV for guessing no change, and had the right sign for only 11 of the 15 that were 0.1 eV or more. No measurement tested the segregation energy from the semiconductor's interior, which site is lowest, the barriers themselves, or any value in HSE06 or at the lower density.", "numerical_checks": "In 24 cases at contacts, r²SCAN single points in VASP came within 0.08 eV of our DFT code's for one segregation energy each and any shift, and a finer k-mesh moved those by up to 0.04 eV. A longer search found no lower site for that energy but for a form of Se in Si that only a dense sheet can take. A slab thinner by a fifth moved four dopants' energies at one contact by up to 0.07 eV from the semiconductor's interior and 0.13 eV from the metal's.", "limits": "This is one ordered interface at 0 K, with one dopant atom in each cell. It has no steps, dislocations, vacancies, clusters or second phases, which can dominate a real sample, and nothing tests whether so much of the dopant would dissolve.", "interface": "Calculated figures here are r²SCAN's, unless another method is named. PtSi (MnP type, space group Pnma, with a = 5.61, b = 3.61 and c = 5.95 Å before straining) is laid with its (110) face on Si₀.₅Ge₀.₅(111), and its [0 0 1] direction along the semiconductor's [0 1 −1]. The semiconductor has r²SCAN's own lattice, and the contact is strained to fit it, by −1.0% along that direction and +1.8% across it. This orientation was picked because it fits a small cell, and needn't be the one in which a real film grows. The SiGe is an ordered stand-in for the random alloy, in which every atom has two Si and two Ge neighbours. The Si₀.₅Ge₀.₅ ends in a plane of 3 Ge and 3 Si. The next plane has 3 Si, and the one over it 2 Pt and 1 Si. At the interface, 3 Si lie off the contact's own sites, and are counted with it. The bonds from the semiconductor to the contact, up to 1.2 times the sum of the covalent radii, are 2 Ge–Si of 2.42 to 2.43 Å, 2 Si–Si of 2.32 to 2.33 Å, 1 Si–Pt of 2.40 Å and 1 Ge–Pt of 2.54 Å. The slab has 30 Å of the semiconductor under 16 Å of the contact. The contact's far face is held on the strained crystal's sites, and is bare. Hydrogen closes every bond of the semiconductor's far face. In r²SCAN the Fermi level lies in or close to the valence band, so carriers bend the bands, by 0.10 eV between a depth of 8 Å and where the barrier is read. The learned potential PET-MAD searched over where each crystal ends and how the two lie, with single atoms of Pt and Si added or removed, and r²SCAN relaxed 10 of its lowest structures. The lowest of those was taken. Short anneals with that potential then found no lower arrangement of the same atoms. The search may have missed a lower structure, and kept only abrupt ones, so any mixing or further reaction of the two crystals is left out. The structure wasn't compared with a measured one.", "definitions": "The segregation energy is that of the cell with C on the lowest site found at the interface, less that with it on the lowest found in one side's interior, both in place of Ge or Si. It is negative where the dopant prefers the interface, which reaches from about 4.7 Å under the boundary to 3.7 Å over it. The boundary is the height at which Si₀.₅Ge₀.₅, below, meets PtSi. The energies in sites count from that lowest site at the interface. Every cell is neutral and has one dopant, so in an interior too the dopants form a sheet. Its carriers can pass to the other side, 1 to 2 nm away, so that reference isn't a bulk crystal's at a set Fermi level. The shift is the doped cell's barrier for electrons less the clean cell's, from the electrostatic potential at the deep atoms of each side, so that it includes any band bending in the first 1 to 2 nm. The barrier for holes changes by as much the other way. A barrier lies between the Fermi level and a band edge of bulk Si₀.₅Ge₀.₅, and is negative where the Fermi level is in that band. C was also tried in place of Pt or as an interstitial, with DFT only where the potential put that near the lowest. Sites that replace different atoms are compared at the chemical potentials that the crystals Si, Ge and PtSi set.", "warnings": ["Some of these results are doubtful; see the notes after them."], "dopant_density_in_1e14_per_cm2": 1.25, "segregation_energy_eV": {"from the interior of Si₀.₅Ge₀.₅": {"r2SCAN": -1.43, "HSE06": -1.38}, "from the interior of PtSi": {"r2SCAN": -3.83, "HSE06": -4.15}}, "electron_barrier_shift_eV": {"r2SCAN": -0.01, "HSE06": -0.01}, "lowest_site_at_the_interface": {"relaxed_in": "r2SCAN", "place": "the first atomic layer of PtSi", "sort": "in place of Si", "height_over_the_boundary_A": 1.0, "neighbours": "4 Si at 1.93 to 1.99 Å", "replaces_atom": 143}, "partition_energy_eV": {"inside PtSi less inside Si₀.₅Ge₀.₅": {"r2SCAN": 2.4, "HSE06": 2.77}}, "barriers_eV": {"r2SCAN": {"clean": {"for electrons": 0.67, "for holes": -0.08}, "doped": {"for electrons": 0.66, "for holes": -0.07}}, "HSE06": {"clean": {"for electrons": 0.99, "for holes": -0.07}, "doped": {"for electrons": 0.98, "for holes": -0.06}}}, "at_a_lower_density_in_r2SCAN": {"dopant_density_in_1e14_per_cm2": 0.63, "segregation_energy_eV": {"from the interior of Si₀.₅Ge₀.₅": -1.46, "from the interior of PtSi": -3.9}, "electron_barrier_shift_eV": -0.01, "neighbours_at_the_interface": "4 Si at 1.93 to 1.99 Å"}, "over_all_sorts_of_site_in_r2SCAN": {"lowest_sort": {"at the interface": "in place of Si", "inside Si₀.₅Ge₀.₅": "in place of Ge", "inside PtSi": "in place of Pt"}, "segregation_energy_eV": {"from the interior of Si₀.₅Ge₀.₅": -1.43, "from the interior of PtSi": -1.52}, "electron_barrier_shift_eV": -0.01}, "sites": [{"relaxed_in": "r2SCAN", "place": "the interior of Si₀.₅Ge₀.₅", "sort": "in place of Ge", "height_over_the_boundary_A": -14.7, "neighbours": "2 Si at 2.00 Å and 2 Ge at 2.10 to 2.13 Å", "replaces_atom": 53, "counts_as_the_interface": false, "energy_eV": {"r2SCAN": 1.43, "HSE06": 1.38}}, {"relaxed_in": "r2SCAN", "place": "the interior of Si₀.₅Ge₀.₅", "sort": "in place of Si", "height_over_the_boundary_A": -13.9, "neighbours": "2 Si at 1.99 to 2.00 Å and 2 Ge at 2.12 to 2.13 Å", "replaces_atom": 54, "counts_as_the_interface": false, "energy_eV": {"r2SCAN": 1.47}}, {"relaxed_in": "r2SCAN", "place": "the sixth atomic layer of Si₀.₅Ge₀.₅", "sort": "in place of Ge", "height_over_the_boundary_A": -8.3, "neighbours": "2 Si at 1.99 to 2.00 Å and 2 Ge at 2.10 to 2.13 Å", "replaces_atom": 61, "counts_as_the_interface": false, "energy_eV": {"r2SCAN": 1.36}}, {"relaxed_in": "r2SCAN", "place": "the third atomic layer of Si₀.₅Ge₀.₅", "sort": "in place of Ge", "height_over_the_boundary_A": -4.5, "neighbours": "2 Si at 1.98 to 1.99 Å and 2 Ge at 2.05 to 2.13 Å", "replaces_atom": 112, "counts_as_the_interface": true, "energy_eV": {"r2SCAN": 0.99, "HSE06": 0.93}, "electron_barrier_shift_eV": {"r2SCAN": 0.01, "HSE06": 0.0}}, {"relaxed_in": "r2SCAN", "place": "the first atomic layer of Si₀.₅Ge₀.₅", "sort": "in place of Si", "height_over_the_boundary_A": -1.3, "neighbours": "2 Si at 1.95 to 1.98 Å and 2 Ge at 2.10 to 2.12 Å", "replaces_atom": 126, "counts_as_the_interface": true, "energy_eV": {"r2SCAN": 1.06}, "electron_barrier_shift_eV": {"r2SCAN": 0.0}}, {"relaxed_in": "r2SCAN", "place": "the first atomic layer of PtSi", "sort": "in place of Si", "height_over_the_boundary_A": 0.8, "neighbours": "3 Si at 1.91 to 1.95 Å and 1 Pt at 2.33 Å", "replaces_atom": 131, "counts_as_the_interface": true, "energy_eV": {"r2SCAN": 0.82}, "electron_barrier_shift_eV": {"r2SCAN": -0.01}}, {"relaxed_in": "r2SCAN", "place": "the first atomic layer of PtSi", "sort": "in place of Si", "height_over_the_boundary_A": 1.0, "neighbours": "4 Si at 1.93 to 1.99 Å", "replaces_atom": 143, "counts_as_the_interface": true, "energy_eV": {"r2SCAN": 0.0, "HSE06": 0.0}, "electron_barrier_shift_eV": {"r2SCAN": -0.01, "HSE06": -0.01}}, {"relaxed_in": "r2SCAN", "place": "the interior of PtSi", "sort": "in place of Pt", "height_over_the_boundary_A": 7.8, "neighbours": "4 Si at 1.83 to 2.05 Å and 1 Pt at 2.25 Å", "replaces_atom": 186, "moved_off_that_site_A": 0.9, "largest_move_of_another_atom_A": 1.1, "counts_as_the_interface": false, "energy_eV": {"r2SCAN": 1.52}}, {"relaxed_in": "r2SCAN", "place": "the interior of PtSi", "sort": "in place of Pt", "height_over_the_boundary_A": 8.0, "neighbours": "3 Si at 1.86 to 1.88 Å and 1 Pt at 2.15 Å", "replaces_atom": 186, "moved_off_that_site_A": 1.2, "largest_move_of_another_atom_A": 0.6, "counts_as_the_interface": false, "energy_eV": {"r2SCAN": 1.59}}, {"relaxed_in": "r2SCAN", "place": "the interior of PtSi", "sort": "in place of Si", "height_over_the_boundary_A": 9.4, "neighbours": "4 Pt at 2.12 to 2.31 Å", "replaces_atom": 166, "counts_as_the_interface": false, "energy_eV": {"r2SCAN": 3.84}}, {"relaxed_in": "r2SCAN", "place": "the interior of PtSi", "sort": "in place of Si", "height_over_the_boundary_A": 10.1, "neighbours": "4 Pt at 2.12 to 2.32 Å", "replaces_atom": 164, "counts_as_the_interface": false, "energy_eV": {"r2SCAN": 3.83, "HSE06": 4.15}}], "change_in_an_electrons_potential_energy": {"about": "In r²SCAN, with the dopant on that lowest site: the median over the other atoms in slices of 4 Å, against the deep atoms of Si₀.₅Ge₀.₅.", "height_over_the_boundary_A": [-30, -26, -22, -18, -14, -10, -6, -2, 2, 6, 10, 14, 16], "eV": [0.0, 0.0, 0.0, 0.0, 0.0, 0.0, 0.0, 0.02, 0.03, 0.03, 0.01, 0.01, 0.01]}, "structures": {"about": "Cartesian positions in Å, both relaxed in r²SCAN. The doped one has the lowest site at the interface, and began from PET-MAD's relaxed structure. Atoms count from 1.", "cell": [[0.0, 6.7959, 0.0], [-11.7709, 0.0, 0.0], [0.0, 0.0, 61.7475]], "boundary_z": 38.76, "held_atoms": [1, 2, 3, 4, 13, 14, 15, 16, 25, 26, 27, 28, 37, 38, 39, 40, 41, 42, 176, 177, 178, 179, 180, 181, 182, 206, 207, 208, 209, 210, 211, 212], "clean": ["Si -7.854 4.576 8.062", "Ge -5.893 3.409 8.769", "Ge -5.893 1.084 8.037", "Si -7.854 6.786 8.863", "Si -7.854 0.024 11.219", "Ge -5.892 5.671 11.993", "Ge -5.892 3.356 11.210", "Si -7.854 2.242 12.037", "Si -7.854 2.278 14.404", "Ge -5.892 1.140 15.196", "Ge -5.892 5.618 14.432", "Si -7.854 4.494 15.240", "Si -3.931 4.576 8.062", "Ge -1.969 3.409 8.769", "Ge -1.969 1.083 8.037", "Si -3.931 6.786 8.863", "Si -3.931 0.023 11.219", "Ge -1.969 5.671 11.993", "Ge -1.969 3.355 11.210", "Si -3.930 2.242 12.037", "Si -3.930 2.278 14.404", "Ge -1.968 1.140 15.195", "Ge -1.968 5.618 14.432", "Si -3.930 4.493 15.240", "Si -0.007 4.576 8.062", "Ge -9.816 3.409 8.769", "Ge -9.816 1.084 8.037", "Si -0.007 6.786 8.863", "Si -0.007 0.023 11.219", "Ge -9.816 5.671 11.993", "Ge -9.816 3.356 11.210", "Si -0.007 2.242 12.037", "Si -0.007 2.278 14.404", "Ge -9.816 1.140 15.196", "Ge -9.816 5.619 14.432", "Si -0.007 4.494 15.240", "H -7.854 4.641 6.569", "H -5.893 1.019 6.500", "H -3.931 4.641 6.569", "H -1.969 1.018 6.500", "H -0.007 4.641 6.569", "H -9.816 1.019 6.500", "Si -7.854 4.532 17.609", "Ge -5.892 3.398 18.405", "Ge -5.892 1.085 17.635", "Si -7.854 6.752 18.439", "Si -7.854 -0.005 20.809", "Ge -5.891 5.659 21.606", "Ge -5.892 3.343 20.844", "Si -7.854 2.213 21.645", "Si -7.854 2.254 24.016", "Ge -5.893 1.121 24.814", "Ge -5.891 5.604 24.044", "Si -7.854 4.477 24.842", "Si -7.853 4.523 27.211", "Ge -5.899 3.386 28.009", "Ge -5.894 1.068 27.252", "Si -7.849 6.736 28.068", "Si -7.845 -0.014 30.446", "Ge -5.898 5.631 31.263", "Ge -5.906 3.335 30.444", "Si -7.850 2.208 31.285", "Si -3.930 4.532 17.609", "Ge -1.968 3.398 18.405", "Ge -1.968 1.084 17.634", "Si -3.930 6.751 18.438", "Si -3.929 -0.006 20.808", "Ge -1.968 5.657 21.607", "Ge -1.968 3.342 20.843", "Si -3.930 2.211 21.644", "Si -3.929 2.250 24.014", "Ge -1.968 1.116 24.816", "Ge -1.967 5.600 24.045", "Si -3.930 4.470 24.843", "Si -3.931 4.507 27.212", "Ge -1.967 3.374 28.006", "Ge -1.969 1.056 27.255", "Si -3.938 6.723 28.051", "Si -3.944 6.757 30.421", "Ge -1.980 5.621 31.206", "Ge -1.966 3.311 30.440", "Si -3.949 2.193 31.212", "Si -0.006 4.532 17.608", "Ge -9.816 3.399 18.405", "Ge -9.816 1.085 17.635", "Si -0.007 6.751 18.438", "Si -0.007 -0.006 20.808", "Ge -9.816 5.660 21.607", "Ge -9.816 3.343 20.844", "Si -0.006 2.211 21.646", "Si -0.006 2.249 24.017", "Ge -9.814 1.121 24.821", "Ge -9.816 5.605 24.045", "Si -0.004 4.470 24.844", "Si -0.003 4.507 27.214", "Ge -9.806 3.387 28.016", "Ge -9.813 1.067 27.263", "Si -0.004 6.722 28.055", "Si -0.003 6.757 30.427", "Ge -9.801 5.650 31.246", "Ge -9.798 3.339 30.454", "Si -11.755 2.190 31.221", "Si -7.850 2.257 33.671", "Ge -5.890 1.097 34.445", "Ge -5.905 5.563 33.723", "Si -7.873 4.464 34.576", "Si -7.914 4.539 36.992", "Ge -5.956 3.350 37.745", "Ge -5.921 1.030 36.895", "Si -7.843 6.758 37.891", "Si -3.959 2.225 33.565", "Ge -1.970 1.114 34.252", "Ge -1.990 5.553 33.642", "Si -3.939 4.395 34.492", "Si -3.932 4.398 36.889", "Ge -1.902 3.322 37.628", "Ge -1.961 1.072 36.637", "Si -3.877 6.669 37.469", "Si -11.741 2.234 33.576", "Ge -9.799 1.128 34.488", "Ge -9.799 5.607 33.693", "Si -0.001 4.449 34.399", "Si -0.008 4.486 36.742", "Ge -9.905 3.436 37.810", "Ge -9.781 1.110 36.959", "Si -0.038 6.722 37.483", "Pt -7.755 0.448 40.244", "Pt -10.556 3.574 40.267", "Si -6.250 2.445 39.964", "Si -9.883 1.358 40.743", "Si -0.754 0.326 39.660", "Pt -11.280 6.346 41.619", "Pt -8.204 2.859 41.761", "Pt -7.699 5.222 43.199", "Pt -10.613 1.952 43.205", "Si -7.028 1.000 42.718", "Si -9.966 6.095 43.669", "Si -0.170 3.830 42.171", "Si -9.011 5.330 40.990", "Si -8.962 3.426 44.146", "Si -1.027 2.683 39.804", "Si -4.226 1.508 40.842", "Si -3.055 6.623 39.643", "Pt -5.420 6.186 41.921", "Pt -2.454 2.870 41.784", "Pt -1.792 5.309 43.193", "Pt -4.739 1.972 43.246", "Si -1.153 0.999 42.650", "Si -4.054 6.104 43.799", "Si -5.930 3.814 42.037", "Si -3.398 5.009 41.252", "Si -3.075 3.454 44.205", "Pt -11.274 4.296 44.752", "Pt -8.361 0.800 44.724", "Pt -7.684 3.235 46.229", "Pt -10.638 6.717 46.215", "Si -7.031 5.805 45.659", "Si -9.972 4.111 46.779", "Si -0.159 1.723 45.207", "Pt -11.282 2.304 47.784", "Pt -8.352 5.669 47.686", "Pt -7.688 1.251 49.242", "Pt -10.631 4.773 49.236", "Si -7.029 3.868 48.692", "Si -9.972 2.131 49.801", "Si -0.178 6.551 48.251", "Si -9.008 1.433 47.203", "Pt -11.297 0.341 50.817", "Pt -8.349 3.678 50.706", "Pt -7.732 6.082 52.184", "Pt -10.649 2.753 52.195", "Si -7.046 1.884 51.743", "Si -10.035 0.145 52.968", "Si -0.156 4.613 51.324", "Si -9.042 6.282 50.208", "Pt -11.305 5.133 53.736", "Pt -8.362 1.652 53.694", "Pt -7.699 4.046 55.206", "Pt -10.642 0.730 55.248", "Si -7.050 6.643 54.684", "Si -0.183 2.535 54.258", "Si -9.011 4.249 53.172", "Pt -5.366 4.285 44.810", "Pt -2.452 0.822 44.763", "Pt -1.763 3.233 46.230", "Pt -4.768 6.756 46.216", "Si -1.122 5.810 45.688", "Si -4.068 4.094 46.810", "Si -6.085 1.747 45.236", "Pt -5.401 2.305 47.809", "Pt -2.479 5.678 47.696", "Pt -1.798 1.253 49.238", "Pt -4.749 4.767 49.237", "Si -1.133 3.873 48.690", "Si -4.081 2.125 49.811", "Si -6.065 6.549 48.261", "Si -3.110 1.440 47.202", "Pt -5.411 0.345 50.816", "Pt -2.456 3.672 50.703", "Pt -1.849 6.078 52.180", "Pt -4.766 2.759 52.197", "Si -1.157 1.880 51.747", "Si -4.148 0.144 52.966", "Si -6.045 4.616 51.324", "Si -3.156 6.281 50.203", "Pt -5.419 5.133 53.736", "Pt -2.477 1.652 53.694", "Pt -1.814 4.046 55.206", "Pt -4.756 0.730 55.248", "Si -1.165 6.643 54.684", "Si -6.068 2.535 54.258", "Si -3.125 4.249 53.172"], "doped": ["Si -7.854 4.576 8.246", "Ge -5.893 3.409 8.953", "Ge -5.892 1.084 8.221", "Si -7.854 6.786 9.047", "Si -7.844 0.019 11.403", "Ge -5.882 5.665 12.177", "Ge -5.882 3.351 11.394", "Si -7.843 2.237 12.221", "Si -7.835 2.268 14.588", "Ge -5.872 1.130 15.379", "Ge -5.873 5.609 14.616", "Si -7.833 4.484 15.423", "Si -3.931 4.576 8.246", "Ge -1.969 3.409 8.952", "Ge -1.969 1.083 8.221", "Si -3.931 6.786 9.047", "Si -3.921 0.019 11.403", "Ge -1.958 5.665 12.176", "Ge -1.959 3.351 11.393", "Si -3.919 2.237 12.220", "Si -3.911 2.268 14.588", "Ge -1.948 1.130 15.378", "Ge -1.949 5.609 14.615", "Si -3.910 4.484 15.423", "Si -0.007 4.576 8.246", "Ge -9.816 3.409 8.953", "Ge -9.816 1.084 8.221", "Si -0.007 6.786 9.047", "Si 0.003 0.019 11.403", "Ge -9.805 5.665 12.177", "Ge -9.806 3.351 11.394", "Si 0.004 2.237 12.220", "Si 0.012 2.268 14.587", "Ge -9.796 1.130 15.379", "Ge -9.796 5.609 14.615", "Si 0.014 4.484 15.422", "H -7.854 4.641 6.752", "H -5.893 1.019 6.684", "H -3.931 4.641 6.752", "H -1.969 1.018 6.684", "H -0.007 4.641 6.752", "H -9.816 1.019 6.684", "Si -7.825 4.518 17.792", "Ge -5.862 3.384 18.587", "Ge -5.863 1.070 17.819", "Si -7.824 6.737 18.622", "Si -7.815 -0.024 20.992", "Ge -5.852 5.639 21.789", "Ge -5.853 3.324 21.026", "Si -7.814 2.194 21.827", "Si -7.807 2.231 24.197", "Ge -5.844 1.099 24.992", "Ge -5.843 5.580 24.227", "Si -7.805 4.452 25.027", "Si -7.796 4.494 27.396", "Ge -5.843 3.356 28.195", "Ge -5.836 1.042 27.429", "Si -7.787 6.709 28.245", "Si -7.773 -0.045 30.622", "Ge -5.827 5.600 31.439", "Ge -5.841 3.302 30.632", "Si -7.772 2.164 31.494", "Si -3.901 4.518 17.792", "Ge -1.938 3.383 18.587", "Ge -1.939 1.070 17.818", "Si -3.899 6.736 18.622", "Si -3.891 -0.025 20.992", "Ge -1.928 5.636 21.791", "Ge -1.929 3.323 21.025", "Si -3.890 2.193 21.826", "Si -3.881 2.228 24.196", "Ge -1.920 1.091 24.994", "Ge -1.919 5.574 24.229", "Si -3.882 4.447 25.029", "Si -3.876 4.482 27.400", "Ge -1.910 3.342 28.185", "Ge -1.912 1.027 27.432", "Si -3.880 6.701 28.234", "Si -3.880 6.738 30.606", "Ge -1.916 5.587 31.367", "Ge -1.902 3.275 30.618", "Si -3.884 2.173 31.413", "Si 0.022 4.518 17.791", "Ge -9.786 3.384 18.587", "Ge -9.787 1.070 17.818", "Si 0.023 6.736 18.621", "Si 0.031 -0.025 20.991", "Ge -9.777 5.640 21.789", "Ge -9.777 3.324 21.026", "Si 0.034 2.192 21.827", "Si 0.042 2.225 24.198", "Ge -9.764 1.097 25.001", "Ge -9.768 5.580 24.228", "Si 0.046 4.443 25.029", "Si 0.057 4.475 27.400", "Ge -9.744 3.353 28.207", "Ge -9.754 1.037 27.442", "Si 0.055 6.692 28.230", "Si 0.065 6.722 30.598", "Ge -9.728 5.616 31.408", "Ge -9.724 3.295 30.649", "Si -11.691 2.151 31.399", "Si -7.757 2.196 33.894", "Ge -5.774 1.038 34.681", "Ge -5.823 5.530 33.895", "Si -7.788 4.422 34.741", "Si -7.813 4.483 37.145", "Ge -5.847 3.289 37.878", "Ge -5.713 0.924 37.151", "Si -7.738 6.709 38.019", "Si -3.888 2.216 33.776", "Ge -1.913 1.065 34.415", "Ge -1.919 5.516 33.795", "Si -3.859 4.404 34.707", "Si -3.835 4.414 37.120", "Ge -1.815 3.282 37.693", "Ge -1.894 1.015 36.792", "Si -3.623 6.620 37.965", "Si -11.675 2.187 33.753", "Ge -9.736 1.075 34.668", "Ge -9.712 5.564 33.848", "Si 0.079 4.416 34.529", "Si 0.076 4.454 36.857", "Ge -9.825 3.389 37.913", "Ge -9.719 1.040 37.140", "Si -0.004 6.657 37.667", "Pt -7.714 0.449 40.350", "Pt -10.540 3.538 40.338", "Si -6.035 2.309 40.050", "Si -9.876 1.329 40.805", "Si -1.004 0.280 39.757", "Pt -11.349 6.359 41.624", "Pt -8.243 2.829 41.889", "Pt -7.703 5.292 43.115", "Pt -10.656 1.926 43.287", "Si -6.997 0.988 42.772", "Si -9.975 6.137 43.655", "Si -0.190 3.818 42.206", "Si -9.072 5.352 41.008", "Si -8.975 3.478 44.124", "Si -0.991 2.647 39.839", "Si -3.967 1.222 40.774", "C -2.914 6.637 39.797", "Pt -5.348 6.164 41.896", "Pt -2.479 2.913 41.725", "Pt -1.813 5.344 43.140", "Pt -4.717 1.943 43.258", "Si -1.186 1.052 42.675", "Si -4.044 6.122 43.800", "Si -5.939 3.774 42.001", "Si -3.307 5.234 41.067", "Si -3.091 3.490 44.141", "Pt -11.285 4.354 44.703", "Pt -8.358 0.756 44.788", "Pt -7.693 3.267 46.170", "Pt -10.642 6.686 46.292", "Si -7.035 5.783 45.693", "Si -9.977 4.141 46.749", "Si -0.179 1.709 45.269", "Pt -11.295 2.349 47.732", "Pt -8.354 5.646 47.743", "Pt -7.693 1.293 49.198", "Pt -10.632 4.743 49.282", "Si -7.034 3.859 48.712", "Si -9.985 2.154 49.777", "Si -0.190 6.533 48.296", "Si -9.014 1.461 47.178", "Pt -11.306 0.360 50.780", "Pt -8.346 3.660 50.737", "Pt -7.737 6.092 52.170", "Pt -10.651 2.741 52.208", "Si -7.045 1.871 51.747", "Si -10.044 0.153 52.959", "Si -0.163 4.606 51.344", "Si -9.041 6.305 50.192", "Pt -11.305 5.133 53.736", "Pt -8.362 1.652 53.694", "Pt -7.699 4.046 55.206", "Pt -10.642 0.730 55.248", "Si -7.050 6.643 54.684", "Si -0.183 2.535 54.258", "Si -9.011 4.249 53.172", "Pt -5.382 4.317 44.755", "Pt -2.456 0.816 44.806", "Pt -1.783 3.286 46.175", "Pt -4.770 6.741 46.260", "Si -1.131 5.816 45.710", "Si -4.084 4.131 46.767", "Si -6.075 1.745 45.235", "Pt -5.410 2.347 47.759", "Pt -2.485 5.660 47.737", "Pt -1.808 1.285 49.197", "Pt -4.757 4.753 49.273", "Si -1.141 3.869 48.704", "Si -4.095 2.150 49.785", "Si -6.074 6.546 48.284", "Si -3.123 1.480 47.180", "Pt -5.419 0.364 50.778", "Pt -2.459 3.659 50.726", "Pt -1.853 6.088 52.167", "Pt -4.768 2.748 52.205", "Si -1.158 1.872 51.748", "Si -4.155 0.152 52.958", "Si -6.052 4.610 51.340", "Si -3.156 6.299 50.191", "Pt -5.419 5.133 53.736", "Pt -2.477 1.652 53.694", "Pt -1.814 4.046 55.206", "Pt -4.756 0.730 55.248", "Si -1.165 6.643 54.684", "Si -6.068 2.535 54.258", "Si -3.125 4.249 53.172"]}, "notes_on_the_results": {"warnings": ["In r²SCAN the Fermi level of the clean and doped cells lies at or past a band edge of Si₀.₅Ge₀.₅. Carriers then limit the shift, which depends on the method's gap and the slab's thickness.", "In HSE06 the Fermi level of the clean and doped cells lies at or past a band edge of Si₀.₅Ge₀.₅. Carriers then limit the shift, which depends on the method's gap and the slab's thickness.", "Inside PtSi, r²SCAN puts C 2.31 eV lower in place of Pt, so the main value from there isn't counted from its lowest site."]}, "run_times": ["r²SCAN relaxation in our DFT code, 20 runs (212 to 213 atoms): 461 to 1,136 s each on 16 vCPUs (AMD EPYC).", "search of the dopant's sites with the learned potential PET-MAD (212 atoms): 1,533 s on 16 vCPUs (AMD EPYC).", "r²SCAN single point in our DFT code, 16 runs (2 to 212 atoms): 5 to 881 s each on 16 vCPUs (AMD EPYC).", "r²SCAN single point in our DFT code, 13 runs (212 atoms): 317 to 673 s each on 32 vCPUs (AMD EPYC).", "run in our DFT code that needed a larger machine (212 atoms): 685 s on 16 vCPUs (AMD EPYC).", "HSE06 single point in our DFT code, 5 runs (212 atoms): 270 to 753 s each on 60 vCPUs (AMD EPYC, Intel Xeon).", "HSE06 single point in our DFT code, 5 runs (212 atoms): 137 to 182 s each on 32 vCPUs (AMD EPYC).", "HSE06 single point in our DFT code, 2 runs (2 atoms): 6 to 7 s each on 16 vCPUs (AMD EPYC).", "r²SCAN relaxation in our DFT code, 4 runs (424 atoms): 527 to 1,000 s each on 32 vCPUs (AMD EPYC).", "r²SCAN single point in our DFT code, 4 runs (424 atoms): 284 to 575 s each on 60 vCPUs (AMD EPYC).", "r²SCAN band edges of a bulk crystal in our DFT code, 2 runs (4 atoms): 8 to 9 s each on 16 vCPUs (AMD EPYC).", "HSE06 band edges of a bulk crystal in our DFT code (4 atoms): 20 s on 16 vCPUs (AMD EPYC)."]}